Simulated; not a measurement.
{"formula": "Y3NiSn3", "space_group": "C2/m", "property": "orbital make-up of the electronic states", "method": {"name": "r²SCAN, with Löwdin's projections of the states", "program": "our DFT code", "known_error": "In our tests on 61 crystals, our DFT code and VASP agreed within 0.05 eV on a centre and 1 point on a share nine times in ten, but another choice of orbitals often changes a share by 10 to 60% of itself, and typically moves a centre by 0.1 eV, or by 0.3 for an early metal's d and 0.7 for a metal's p."}, "notes": ["Our DFT code projects the states on free atoms' orbitals, made orthogonal by Löwdin's method, and our own script averages over energy, so counts and shares are approximate.", "A shell's centre is the mean energy of the middle 80% of its filled states, over all its element's atoms, and its marks are the means around their 10% and 90% points. Its count includes its share of the bonds, so a formally empty shell has one too.", "Energies are from the Fermi level, and states are counted down to −12 eV, or −17 for Y 4d, Sn 5s and Sn 5p. A shell may have gaps between its marks, so its centre is a mean and needn't be a level. Weight in a distant band can pull a mark far out, and the centre too.", "Densities of states are of both spins, and are converged to about 5%, except beside narrow peaks and in dips. Those at the Fermi level are averaged over about 0.1 eV, so beside a steep edge they take in its tail.", "The rest of the states lies in shells that aren't named, such as most elements' outer s, or in no orbital, as between the atoms. Most metals' empty p shells aren't projected on, so their neighbours' counts and shares take in part of that weight.", "The d shell of Y is wide enough to take in part of the neighbours' states, so its weight in the filled states and at the Fermi level can be too high.", "These states are calculated without spin–orbit coupling, which would split Sn 5p."], "values": {"filled_shells": {"Y 4d": {"electrons_per_atom": 2.1, "centre_eV": -1.93, "lower_mark_eV": -6.3, "upper_mark_eV": -0.2}, "Ni 3d": {"electrons_per_atom": 8.9, "centre_eV": -1.7, "lower_mark_eV": -2.6, "upper_mark_eV": -0.9}, "Sn 5s": {"electrons_per_atom": 1.3, "centre_eV": -7.7, "lower_mark_eV": -9.2, "upper_mark_eV": -4.6}, "Sn 5p": {"electrons_per_atom": 3.0, "centre_eV": -2.52, "lower_mark_eV": -5.1, "upper_mark_eV": -0.8}}, "states_at_the_fermi_level_per_eV_per_atom": 0.5, "mean_states_per_eV_per_atom_in_ranges_from_the_fermi_level": {"−1.5 to 0 eV": 0.82, "−0.3 to 0 eV": 0.72, "0 to 0.3 eV": 0.42, "0 to 1.5 eV": 0.49}, "shares_at_the_fermi_level_percent": {"Y 4d": 57, "Sn 5p": 23, "Ni 3d": 14, "Sn 5s": 1, "the rest": 5}, "states_at_the_fermi_level_per_eV_per_atom_of_its_element": {"Y 4d": 0.67, "Ni 3d": 0.48, "Sn 5s": 0.015, "Sn 5p": 0.27}}, "structure": {"cell": {"a": 11.089, "b": 4.448, "c": 14.763, "beta": 109.8}, "sites": [["Y", "4i", 0.027, 0, 0.384], ["Y", "4i", 0.0934, 0, 0.9194], ["Y", "4i", 0.2436, 0, 0.2338], ["Ni", "4i", 0.2562, 0, 0.6076], ["Sn", "4i", 0.3488, 0, 0.4584], ["Sn", "4i", 0.3673, 0, 0.9232], ["Sn", "4i", 0.4645, 0, 0.7585]], "relaxed_in": "r²SCAN", "starting_structure": "a calculated one from the Alexandria database"}, "ground_state": {"method": "r²SCAN", "program": "our DFT code", "energy_above_hull_meV_per_atom": 15, "magnetic_order": "none"}, "notes_on_the_results": {"notes": ["Within 1.5 eV of the Fermi level the density of states, per eV and atom and averaged over about 0.1 eV, is highest (1.61) at the lower end of that range. Within 1.5 eV of the Fermi level it is lowest (0.33) at +0.80 eV."]}, "run_times": {"this_property": ["Our DFT code, r²SCAN single point with density of states (14 atoms, 9×9×9 k-mesh, 16×16×16 k-mesh for the density of states): 4.4 min on 16 vCPUs (AMD EPYC)."]}}